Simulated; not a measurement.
{"formula": "C10H10Ag3N3O12S2", "space_group": "Pc", "property": "band gap under pressure", "method": {"name": "r²SCAN+rVV10, from cells of slightly less and more volume with the shape and atoms relaxed, at 0 K", "program": "dft", "known_error": "In our tests of r²SCAN on nine mostly stiff crystals without moments, the gap's dE/d ln V was on average 1.0 eV from the measured one and its dE/dP 7 meV per GPa, though a soft crystal's error per GPa can be many times that."}, "notes": ["The remaining notes are on the crystal's structure and ground state.", "r²SCAN+rVV10 puts Cu's and Ag's filled d levels too high, so such a compound's gap is typically 0.6 to 1.1 eV too narrow, and can close."], "caution": "The crystal's structure or ground state is in some doubt; see the notes after the results.", "structure": {"cell": {"a": 11.554, "b": 5.245, "c": 16.638, "beta": 123.29}, "sites": [["Ag", "2a", 0, 0.0851, 0], ["Ag", "2a", 0.1508, 0.2443, 0.4206], ["Ag", "2a", 0.2688, 0.2246, 0.8468], ["C", "2a", 0.4507, -0.0096, 0.724], ["C", "2a", 0.4727, 0.2168, 0.1843], ["C", "2a", 0.5771, 0.216, 0.5231], ["C", "2a", 0.5917, 0.4296, 0.4766], ["C", "2a", 0.6006, 0.3474, 0.2376], ["C", "2a", 0.6781, 0.0508, 0.369], ["C", "2a", 0.6819, 0.1482, 0.6137], ["C", "2a", 0.7014, 0.2662, 0.3275], ["C", "2a", 0.8051, 0.2924, 0.663], ["C", "2a", 0.8176, 0.4999, 0.1186], ["O", "2a", 0.0179, 0.3709, 0.526], ["O", "2a", 0.0513, 0.3917, 0.8079], ["O", "2a", 0.1081, 0.3543, 0.1416], ["O", "2a", 0.1625, 0.2426, 0.6726], ["O", "2a", 0.2319, 0.1281, 0.0306], ["O", "2a", 0.2738, 0.2222, 0.328], ["O", "2a", 0.3107, 0.429, 0.5697], ["O", "2a", 0.4166, 0.2807, 0.0137], ["O", "2a", 0.5018, 0.4987, 0.8917], ["O", "2a", 0.7636, 0.0347, 0.9519], ["O", "2a", 0.8769, 0.2506, 0.8385], ["O", "2a", 0.9735, 0.0516, 0.2786], ["N", "2a", 0.0969, 0.4176, 0.6139], ["N", "2a", 0.5511, 0.0669, 0.8133], ["N", "2a", 0.7138, 0.4386, 0.0286], ["H", "2a", 0.2088, 0.2697, 0.2603], ["H", "2a", 0.3609, 0.3133, 0.3483], ["H", "2a", 0.3561, 0.101, 0.687], ["H", "2a", 0.4819, 0.1079, 0.4855], ["H", "2a", 0.5338, 0.2264, 0.842], ["H", "2a", 0.6188, 0.5121, 0.2065], ["H", "2a", 0.6703, -0.0161, 0.6483], ["H", "2a", 0.7272, 0.2812, -0.0041], ["H", "2a", 0.7999, 0.3636, 0.3693], ["H", "2a", 0.9075, 0.3765, 0.1527], ["S", "2a", 0.3475, 0.306, 0.0656], ["S", "2a", 0.937, 0.2147, 0.7816]], "relaxed_in": "r²SCAN+rVV10", "starting_structure": "a measured one from the Crystallography Open Database"}, "values": {"gap_slope_with_pressure_meV_per_GPa": -60.1, "gap_slope_with_log_volume_eV": 1.52, "least_direct_gap_slope_with_log_volume_eV": 1.19, "hydrostatic_bulk_modulus_GPa": 25.3}, "ground_state": {"method": "r²SCAN+rVV10", "program": "dft", "energy_above_hull_meV_per_atom": 316, "band_gap_eV": 2.73, "magnetic_order": "none"}, "notes_on_the_results": {"notes": ["With 2% less and more volume (steps of 0.02 in ln V), and the shape and atoms relaxed, the pressure changes by +0.55 and −0.46 GPa, which is a bulk modulus of 25.3 GPa. Each 1% of volume changes a by 0.61%, b by 0.30% and c by 0.41%, and the angles too.", "The r²SCAN+rVV10 gap changes by −32 meV when squeezed and by +29 meV when stretched, so dE/d ln V is 1.52 eV and dE/dP is −60.1 meV per GPa.", "The least direct gap changes by −25 meV when squeezed and by +23 meV when stretched, so its dE/d ln V is 1.19 eV and its dE/dP is −47.1 meV per GPa.", "The remaining notes are on the crystal's structure and ground state.", "Its volume ends 5% smaller than in the measured structure from which it began."]}, "run_times": {"this_property": ["r²SCAN+rVV10 relaxation in a fixed cell, 9 runs (80 atoms, 60 k-points): from 2.1 min (4 steps) to 5.6 min (9 steps) on 16 vCPUs, summing to 33 min.", "r²SCAN+rVV10 single point with band energies, 3 runs (80 atoms, 12 k-points, bands at 39 k-points): 42 to 67 s each on 16 vCPUs (Intel Xeon), summing to 2.8 min.", "Together these used 9.6 vCPU-hours."]}}